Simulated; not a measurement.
{"series": "Ions by the loss of I from SiBr2IX, in the gas", "what_changes": "the ligand X", "about": "These values are gathered from the members' own records, and the series may have further members that aren't given here. A pair of members is compared in the methods that have both. The methods disagree on it if two put it in opposite orders, each by more than any stated margin, and it's otherwise too close to tell if one is within that margin. Signs are counted likewise. A percentage is null where the mean size is within the margin. Agreement between methods doesn't show that they're right.", "quantities": [{"quantity": "the threshold at 0 K of dissociative attachment, with the electron on what is lost, in eV", "methods_and_checks": ["A threshold is the least energy that an electron has to bring for the parts at rest, with no barrier or resonance calculated, and a negative one means that the step gives out energy. Single points in PySCF, in a triple-zeta basis with diffuse functions (quadruple zeta for CCSD(T)), on ωB97X-D3(BJ) structures, with a shared spin–orbit shift and, unless the value is vertical, zero-point energy. A member may never have been made. Each ion has the lowest form that any start reached. Other isomers weren't searched for, and may lie lower. Thresholds of attachment aren't checked against measurements."], "members": [{"member": "e⁻ + SiHBr2I → SiHBr2 + I⁻ (X = H)", "ωB97M-V": 0.11, "PBE0-D3(BJ)": 0.06, "r²SCAN-D4": -0.05, "B2GP-PLYP-D3(BJ)": 0.13, "CCSD(T)": 0.08}, {"member": "e⁻ + SiFBr2I → SiFBr2 + I⁻ (X = F)", "ωB97M-V": 0.16, "PBE0-D3(BJ)": 0.1, "r²SCAN-D4": -0.01, "B2GP-PLYP-D3(BJ)": 0.17, "CCSD(T)": 0.14}, {"member": "e⁻ + SiClBr2I → SiClBr2 + I⁻ (X = Cl)", "ωB97M-V": 0.06, "PBE0-D3(BJ)": 0.0, "r²SCAN-D4": -0.14, "B2GP-PLYP-D3(BJ)": 0.07, "CCSD(T)": 0.03}], "agreement": {"margin": 0.05, "all methods": {"on_each_member's_sign": {"agree": 0, "disagree": 1, "too_close_to_tell": 2}, "on_each_pair's_order": {"agree": 1, "disagree": 0, "too_close_to_tell": 2}}, "PBE0-D3(BJ) against ωB97M-V": {"on_each_member's_sign": {"agree": 2, "disagree": 0, "too_close_to_tell": 1}, "on_each_pair's_order": {"agree": 1, "disagree": 0, "too_close_to_tell": 2}, "mean_difference": -0.0567, "mean_absolute_difference_as_percent_of_the_mean_size": 51.5, "mean_absolute_difference_in_changes_between_members_as_percent_of_their_mean_size": 10.0}, "r²SCAN-D4 against ωB97M-V": {"on_each_member's_sign": {"agree": 0, "disagree": 1, "too_close_to_tell": 2}, "on_each_pair's_order": {"agree": 1, "disagree": 0, "too_close_to_tell": 2}, "mean_difference": -0.177, "mean_absolute_difference_as_percent_of_the_mean_size": 160.6, "mean_absolute_difference_in_changes_between_members_as_percent_of_their_mean_size": 40.0}, "B2GP-PLYP-D3(BJ) against ωB97M-V": {"on_each_member's_sign": {"agree": 3, "disagree": 0}, "on_each_pair's_order": {"agree": 1, "disagree": 0, "too_close_to_tell": 2}, "mean_difference": 0.0133, "mean_absolute_difference_as_percent_of_the_mean_size": 12.1, "mean_absolute_difference_in_changes_between_members_as_percent_of_their_mean_size": 10.0}, "CCSD(T) against ωB97M-V": {"on_each_member's_sign": {"agree": 2, "disagree": 0, "too_close_to_tell": 1}, "on_each_pair's_order": {"agree": 1, "disagree": 0, "too_close_to_tell": 2}, "mean_difference": -0.0267, "mean_absolute_difference_as_percent_of_the_mean_size": 24.2, "mean_absolute_difference_in_changes_between_members_as_percent_of_their_mean_size": 10.0}}}, {"quantity": "the threshold at 0 K of dissociative ionisation, in eV", "methods_and_checks": ["A threshold is the least energy that an electron has to bring for the parts at rest, with no barrier or resonance calculated, and a negative one means that the step gives out energy. Single points in PySCF, in a triple-zeta basis with diffuse functions (quadruple zeta for CCSD(T)), on ωB97X-D3(BJ) structures, with a shared spin–orbit shift and, unless the value is vertical, zero-point energy. A member may never have been made. Each ion has the lowest form that any start reached. Other isomers weren't searched for, and may lie lower. The check that follows covers only the members that are marked as within it. On 16 measured thresholds of dissociative ionisation (of halomethanes, three hydrides and three carbonyls), ωB97M-V is off by a mean of 0.25 eV (2.1%), which passes the limit of 3% that was set beforehand, as do its trends."], "members": [{"member": "e⁻ + SiHBr2I → SiHBr2⁺ + I + 2 e⁻ (X = H)", "ωB97M-V": 10.59, "PBE0-D3(BJ)": 10.75, "r²SCAN-D4": 10.7, "B2GP-PLYP-D3(BJ)": 10.64, "CCSD(T)": 10.64}, {"member": "e⁻ + SiFBr2I → SiFBr2⁺ + I + 2 e⁻ (X = F)", "ωB97M-V": 10.92, "PBE0-D3(BJ)": 11.07, "r²SCAN-D4": 11.02, "B2GP-PLYP-D3(BJ)": 10.97, "CCSD(T)": 10.96}, {"member": "e⁻ + SiClBr2I → SiClBr2⁺ + I + 2 e⁻ (X = Cl)", "ωB97M-V": 10.58, "PBE0-D3(BJ)": 10.73, "r²SCAN-D4": 10.66, "B2GP-PLYP-D3(BJ)": 10.64, "CCSD(T)": 10.62}], "agreement": {"margin": 0.05, "all methods": {"on_each_member's_sign": {"agree": 3, "disagree": 0}, "on_each_pair's_order": {"agree": 2, "disagree": 0, "too_close_to_tell": 1}}, "PBE0-D3(BJ) against ωB97M-V": {"on_each_member's_sign": {"agree": 3, "disagree": 0}, "on_each_pair's_order": {"agree": 2, "disagree": 0, "too_close_to_tell": 1}, "mean_difference": 0.153, "mean_absolute_difference_as_percent_of_the_mean_size": 1.4, "mean_absolute_difference_in_changes_between_members_as_percent_of_their_mean_size": 2.9}, "r²SCAN-D4 against ωB97M-V": {"on_each_member's_sign": {"agree": 3, "disagree": 0}, "on_each_pair's_order": {"agree": 2, "disagree": 0, "too_close_to_tell": 1}, "mean_difference": 0.0967, "mean_absolute_difference_as_percent_of_the_mean_size": 0.9, "mean_absolute_difference_in_changes_between_members_as_percent_of_their_mean_size": 8.8}, "B2GP-PLYP-D3(BJ) against ωB97M-V": {"on_each_member's_sign": {"agree": 3, "disagree": 0}, "on_each_pair's_order": {"agree": 2, "disagree": 0, "too_close_to_tell": 1}, "mean_difference": 0.0533, "mean_absolute_difference_as_percent_of_the_mean_size": 0.5, "mean_absolute_difference_in_changes_between_members_as_percent_of_their_mean_size": 2.9}, "CCSD(T) against ωB97M-V": {"on_each_member's_sign": {"agree": 3, "disagree": 0}, "on_each_pair's_order": {"agree": 2, "disagree": 0, "too_close_to_tell": 1}, "mean_difference": 0.0433, "mean_absolute_difference_as_percent_of_the_mean_size": 0.4, "mean_absolute_difference_in_changes_between_members_as_percent_of_their_mean_size": 2.9}}}, {"quantity": "the threshold at 0 K of dissociative attachment, with the electron on what remains, in eV", "methods_and_checks": ["A threshold is the least energy that an electron has to bring for the parts at rest, with no barrier or resonance calculated, and a negative one means that the step gives out energy. Single points in PySCF, in a triple-zeta basis with diffuse functions (quadruple zeta for CCSD(T)), on ωB97X-D3(BJ) structures, with a shared spin–orbit shift and, unless the value is vertical, zero-point energy. A member may never have been made. Each ion has the lowest form that any start reached. Other isomers weren't searched for, and may lie lower. Thresholds of attachment aren't checked against measurements."], "members": [{"member": "e⁻ + SiHBr2I → SiHBr2⁻ + I (X = H)", "ωB97M-V": 0.4, "PBE0-D3(BJ)": 0.59, "r²SCAN-D4": 0.6, "B2GP-PLYP-D3(BJ)": 0.57, "CCSD(T)": 0.45}, {"member": "e⁻ + SiFBr2I → SiFBr2⁻ + I (X = F)", "ωB97M-V": 0.0, "PBE0-D3(BJ)": 0.22, "r²SCAN-D4": 0.23, "B2GP-PLYP-D3(BJ)": 0.18, "CCSD(T)": 0.1}, {"member": "e⁻ + SiClBr2I → SiClBr2⁻ + I (X = Cl)", "ωB97M-V": -0.17, "PBE0-D3(BJ)": 0.03, "r²SCAN-D4": 0.03, "B2GP-PLYP-D3(BJ)": 0.0, "CCSD(T)": -0.1}], "agreement": {"margin": 0.05, "all methods": {"on_each_member's_sign": {"agree": 1, "disagree": 0, "too_close_to_tell": 2}, "on_each_pair's_order": {"agree": 3, "disagree": 0}}, "PBE0-D3(BJ) against ωB97M-V": {"on_each_member's_sign": {"agree": 1, "disagree": 0, "too_close_to_tell": 2}, "on_each_pair's_order": {"agree": 3, "disagree": 0}, "mean_difference": 0.203, "mean_absolute_difference_as_percent_of_the_mean_size": 107.0, "mean_absolute_difference_in_changes_between_members_as_percent_of_their_mean_size": 5.3}, "r²SCAN-D4 against ωB97M-V": {"on_each_member's_sign": {"agree": 1, "disagree": 0, "too_close_to_tell": 2}, "on_each_pair's_order": {"agree": 3, "disagree": 0}, "mean_difference": 0.21, "mean_absolute_difference_as_percent_of_the_mean_size": 110.5, "mean_absolute_difference_in_changes_between_members_as_percent_of_their_mean_size": 5.3}, "B2GP-PLYP-D3(BJ) against ωB97M-V": {"on_each_member's_sign": {"agree": 1, "disagree": 0, "too_close_to_tell": 2}, "on_each_pair's_order": {"agree": 3, "disagree": 0}, "mean_difference": 0.173, "mean_absolute_difference_as_percent_of_the_mean_size": 91.2, "mean_absolute_difference_in_changes_between_members_as_percent_of_their_mean_size": 1.8}, "CCSD(T) against ωB97M-V": {"on_each_member's_sign": {"agree": 2, "disagree": 0, "too_close_to_tell": 1}, "on_each_pair's_order": {"agree": 3, "disagree": 0}, "mean_difference": 0.0733, "mean_absolute_difference_as_percent_of_the_mean_size": 38.6, "mean_absolute_difference_in_changes_between_members_as_percent_of_their_mean_size": 8.8}}}]}